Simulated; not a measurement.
{"formula": "MgGa2S4", "space_group": "C2/c", "property": "relaxed structure and ground state", "method": {"name": "HSEsol", "program": "dft", "in_general": "The crystal is relaxed with density functional theory in a plane-wave PAW code, using HSEsol, a hybrid of PBEsol with a quarter of exact exchange at short range, with spin. DFT starts from a learned potential's guess (PET-MAD or PET-OMat) where that lies near the starting structure, and from the starting structure too where the guess goes far. A few collinear magnetic orders are tried wherever a moment survives, and the relaxation keeps the starting symmetry unless such an order lowers it. All this is at 0 K, for perfectly ordered crystals, without zero-point energy, spin–orbit coupling, a Hubbard U or long-range dispersion forces. Here r²SCAN relaxes each crystal first and searches its magnetic orders. HSEsol then relaxes it again on a coarser k-mesh, and its energy is corrected to the usual mesh by the change that r²SCAN shows between the two. In HSE06, where we tested it, that leaves an error of about 2 meV per atom in an insulator, and up to 20 in a metal. Where both functionals give a crystal no moments and a gap of over 0.15 eV, and r²SCAN shows that the coarser mesh displaces its structure, that is corrected in the same way.", "caveats": ["HSEsol keeps HSE06's screening length, which HSE06's authors chose partly by its agreement with 13 solids' measured band gaps, and this crystal may have been among them."]}, "structure": {"cell": {"a": 12.741, "b": 22.48, "c": 6.36, "beta": 108.55}, "sites": [["Mg", "4e", 0, 0.044, 0.25], ["Mg", "4e", 0, 0.2187, 0.25], ["Mg", "4e", 0, 0.8696, 0.25], ["Ga", "8f", 0.1855, 0.2997, 0.8544], ["Ga", "8f", 0.21, 0.375, 0.3827], ["Ga", "8f", 0.2143, 0.4597, 0.884], ["S", "8f", 0.1059, 0.0442, 0.9791], ["S", "8f", 0.1079, 0.1324, 0.4796], ["S", "8f", 0.1153, 0.3028, 0.4882], ["S", "8f", 0.1281, 0.2169, 0.996], ["S", "8f", 0.1287, 0.3822, 0.0017], ["S", "8f", 0.1374, 0.4593, 0.5011]], "relaxed_in": "HSEsol", "starting_structure": "a calculated one from the Materials Project", "before_relaxation": {"space_group": "C2/c", "cell": {"a": 12.826, "b": 22.622, "c": 6.414, "beta": 108.61}, "sites": [["Mg", "4e", 0, 0.0444, 0.25], ["Mg", "4e", 0, 0.2186, 0.25], ["Mg", "4e", 0, 0.8706, 0.25], ["Ga", "8f", 0.1857, 0.2995, 0.855], ["Ga", "8f", 0.2096, 0.3751, 0.3837], ["Ga", "8f", 0.2137, 0.4597, 0.8844], ["S", "8f", 0.1067, 0.0437, 0.9813], ["S", "8f", 0.1083, 0.1322, 0.481], ["S", "8f", 0.1168, 0.3023, 0.4896], ["S", "8f", 0.1277, 0.2167, 0.9953], ["S", "8f", 0.1288, 0.3819, 0.0024], ["S", "8f", 0.1364, 0.4594, 0.5014]]}}, "values": {"volume_Å3_per_atom": 20.56, "density_g_per_cm3": 3.37, "formation_energy_eV_per_atom": -1.058, "band_gap_eV": 3.23, "least_direct_gap_eV": 3.23, "magnetic_order": "none"}, "notes_on_the_results": {"notes": ["Relaxed MgGa₂S₄: space group C2/c, 42 atoms in the primitive cell, 20.56 Å³ per atom, 3.37 g/cm³", "Neighbours: Mg1 has 6 S (2 at 2.50, 2 at 2.57 and 2 at 2.59 Å) [MgS₆ octahedron, angles 79 to 101°]. Mg2 and Mg3 have 6 S at 2.52 to 2.70 Å [MgS₆ octahedron, angles 81 to 97°]. Ga1, Ga2 and Ga3 have 4 S at 2.18 to 2.34 Å [GaS₄ tetrahedron, angles 97 to 119°]. S1 and S2 have 1 Ga at 2.18 to 2.21 Å and 3 Mg at 2.50 to 2.59 Å. S3 has 2 Ga at 2.21 and 2.25 Å (105° apart) and 1 Mg at 2.57 Å. S4 has 2 Ga at 2.29 Å (83° apart) and 2 Mg at 2.64 and 2.70 Å. S5 and S6 have 3 Ga at 2.30 to 2.34 Å. The shortest Ga–Ga distance is 3.03 Å, Mg–Mg 3.73 Å and Mg–Ga 3.99 Å.", "Formation energy: −1.058 eV per atom, from hcp Mg (space group P6_3/mmc), α-Ga (space group Cmce) and orthorhombic S₈ (space group Fddd).", "Magnetism: no moments.", "r²SCAN had relaxed the crystal to 21.06 Å³ per atom.", "Band gap (HSEsol): 3.23 eV, direct, at Γ. On this structure r²SCAN's gap is 2.77 eV, and direct."]}, "run_times": {"this_calculation": ["The learned potential PET-MAD, first guess at the structure, which DFT may not use (42 atoms): 14 s on 4 vCPUs (AMD EPYC).", "r²SCAN single point, 3 runs (42 atoms): from 13 s to 18 s (both of those: 45 k-points) on 16 vCPUs (AMD EPYC), summing to 49 s.", "r²SCAN single point (42 atoms, 9 k-points): 15 s on 4 vCPUs (Intel Xeon).", "r²SCAN relaxation (42 atoms, 12 k-points, 5 steps): 14 s on 16 vCPUs (AMD EPYC).", "HSEsol relaxation (42 atoms, 9 k-points, 5 steps): 15 min on 32 vCPUs (AMD EPYC).", "r²SCAN single point with band energies, 2 runs (42 atoms, 12 k-points): 11 s (bands at 6 k-points) and 34 s (bands at 58 k-points) on 16 vCPUs.", "HSEsol single point with band energies (42 atoms, 10 k-points, bands at 2 k-points): 9.5 min on 32 vCPUs (AMD EPYC).", "Together these used 14 vCPU-hours."]}}